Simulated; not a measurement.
{"formula": "C18H8Ag3N3O3", "space_group": "C2/c", "property": "relaxed structure and formation energy", "method": {"name": "r²SCAN+rVV10", "program": "dft", "known_error": "On molecular and organic crystals with hydrogen in our tests, none with a Hubbard U, it put 14 formation energies 0.1 eV per atom below their measured enthalpies, and made volumes 5% too small, on average. Its competing phases and elements may have used any of our builds. Put on one zero, their energies agreed within 0.13 meV per atom in nine of ten, but about one magnetic run in fifty ended in another state."}, "notes": ["The hull is built from a list of measured and predicted phases of these elements, in the same method. Most of those were relaxed by a learned potential and then loosely by DFT, which in a few left the potential's cell as it was.", "In our tests the cohesive energies of 22 transition metals missed by 0.4 eV per atom on average, and a compound carries its elements' errors in proportion.", "The formation energy leaves out zero-point energy, which matters with so much hydrogen.", "An organic compound can lie far above the hull and still keep, since its bonds change only over high barriers.", "The groups are judged by their atoms' distances, and leave out bonds to metals.", "A label such as Ag1 counts that element's sites, in the structure's order.", "The formation energy is relative to fcc Ag, graphite, O₂ molecules, N₂ molecules and H₂ molecules.", "Our list of phases has no other structure of this formula, so none was compared.", "r²SCAN+rVV10 puts Cu's and Ag's filled d levels too high, so such a compound's gap is typically 0.6 to 1.1 eV too narrow, and can close."], "values": {"formation_energy_eV_per_atom": 0.202, "energy_above_hull_meV_per_atom": 529, "cohesive_energy_eV_per_atom": 5.22, "band_gap_eV": 2.13, "gap_is_direct": false, "least_direct_gap_eV": 2.22, "density_g_per_cm3": 2.5, "volume_Å3_per_atom": 12.12, "magnetic_order": "none", "covalent_groups_of_non_metals_per_formula_unit": {"C9H4N": 2, "NO3": 1}, "dimensions_of_bonding": 1, "is_polar": false, "nearest_neighbours_Å": {"C–H": 1.08, "C–N": 1.16, "C–C": 1.24, "O–N": 1.24, "Ag–C": 2.07}, "neighbours": {"Ag1": "2 C at 2.07 Å (175° apart) and 4 Ag (2 at 2.84 and 2 at 2.98 Å)", "Ag2": "3 C (1 at 2.29, 1 at 2.31 and 1 at 2.79 Å), 1 N at 2.36 Å, 1 O at 2.37 Å and 2 Ag at 2.84 and 2.98 Å [1 more C at 2.89 Å]", "C1": "1 C at 1.24 Å and 3 Ag (1 at 2.07, 1 at 2.29 and 1 at 2.31 Å)", "C2, C3, C4 and C6": "1 H at 1.08 Å and 2 C at 1.39 to 1.40 Å (C–C–C 119 to 121°)", "C5": "2 C at 1.24 and 1.41 Å (177° apart) and 1 Ag at 2.79 Å", "C7": "1 N at 1.16 Å and 1 C at 1.41 Å (N–C–C 178°)", "C8 and C9": "3 C at 1.40 to 1.42 Å", "O1": "1 N at 1.30 Å and 2 Ag at 2.37 Å", "O2": "1 N at 1.24 Å", "N1": "3 O (2 at 1.24 and 1 at 1.30 Å)", "N2": "1 C at 1.16 Å and 1 Ag at 2.36 Å (C–N–Ag 133°)", "H1, H2, H3 and H4": "1 C at 1.08 Å"}, "lowest_mixture_of_other_formulas": [{"formula": "C", "share_of_atoms": 0.475}, {"formula": "NH4CH2O2N", "space_group": "Ibam", "share_of_atoms": 0.354, "formation_energy_eV_per_atom": -0.731, "structure_is_from": "the Materials Project"}, {"formula": "Ag", "share_of_atoms": 0.086}, {"formula": "NH4HCO3", "space_group": "Pccn", "share_of_atoms": 0.071, "formation_energy_eV_per_atom": -0.965, "structure_is_from": "the Materials Project"}, {"formula": "N2", "space_group": "P4_2/mnm", "share_of_atoms": 0.014, "formation_energy_eV_per_atom": -0.047, "structure_is_from": "the Materials Project"}], "energy_above_that_mixture_meV_per_atom": 529}, "structure": {"cell": {"a": 19.241, "b": 13.38, "c": 6.727, "beta": 101.43}, "sites": [["Ag", "4e", 0, 0.0931, 0.25], ["Ag", "8f", 0.0934, 0.0633, 0.978], ["C", "8f", 0.1095, 0.0865, 0.3218], ["C", "8f", 0.108, 0.3569, 0.3866], ["C", "8f", 0.1306, 0.3898, 0.5851], ["C", "8f", 0.1566, 0.3398, 0.2632], ["C", "8f", 0.1741, 0.0961, 0.3825], ["C", "8f", 0.2022, 0.4057, 0.6628], ["C", "8f", 0.2209, 0.1598, 0.7832], ["C", "8f", 0.2285, 0.3557, 0.3404], ["C", "8f", 0.2473, 0.1109, 0.4573], ["O", "4e", 0, 0.8566, 0.25], ["O", "8f", 0.0271, 0.2843, 0.908], ["N", "4e", 0, 0.7598, 0.25], ["N", "8f", 0.1787, 0.1704, 0.8826], ["H", "8f", 0.0523, 0.3426, 0.329], ["H", "8f", 0.0922, 0.4014, 0.681], ["H", "8f", 0.1393, 0.3128, 0.1096], ["H", "8f", 0.22, 0.4299, 0.8181]], "relaxed_in": "r²SCAN+rVV10", "before_relaxation": {"source": "a measured one from the Crystallography Open Database", "space_group": "C2/c", "cell": {"a": 19.483, "b": 13.728, "c": 6.846, "beta": 103.3}, "sites": [["Ag", "4e", 0, 0.0874, 0.25], ["Ag", "8f", 0.0964, 0.0673, 0.9822], ["C", "8f", 0.1097, 0.0831, 0.3255], ["C", "8f", 0.11, 0.3524, 0.39], ["C", "8f", 0.1328, 0.3869, 0.584], ["C", "8f", 0.1567, 0.3372, 0.2692], ["C", "8f", 0.173, 0.0929, 0.3792], ["C", "8f", 0.204, 0.4054, 0.6619], ["C", "8f", 0.2223, 0.1582, 0.7768], ["C", "8f", 0.2283, 0.3555, 0.3463], ["C", "8f", 0.2472, 0.11, 0.4555], ["O", "4e", 0, 0.8592, 0.25], ["O", "8f", 0.0292, 0.2771, 0.9043], ["N", "4e", 0, 0.7661, 0.25], ["N", "8f", 0.1824, 0.1664, 0.8753], ["H", "8f", 0.0613, 0.3388, 0.3391], ["H", "8f", 0.0997, 0.3979, 0.6642], ["H", "8f", 0.1404, 0.3147, 0.1354], ["H", "8f", 0.2195, 0.4286, 0.7955]]}}, "measured": ["Measured at 150 K: a = 19.483 Å, b = 13.728 Å, c = 6.846 Å and β = 103.30° (Inorganica Chimica Acta 403, 110, 2013; COD 1517613). The relaxed volume is 4.7% smaller. In the measured cell, the relaxed fractional coordinates put every atom but H within 0.12 Å of its measured place, and every H within 0.22 Å. A measured place of H is often rough, above all where it was found with X-rays, which hardly see H and put it too near the atom that it is bonded to. One C atom's nearest C in the measured crystal lies at 1.21 Å, and in the relaxed one those two lie 1.24 Å apart. Either the calculation or the measurement may be at fault, since published coordinates are often much less sure than the cell."], "notes_on_the_results": {"notes": ["DFT reaches this structure both by itself and after a learned potential has taken the relaxation's first steps. No distortion of lower symmetry was looked for, except any that an order of spins or orbitals brings, so the crystal may be unstable against one.", "The strongest bonds, judged by their lengths, form chains, and the shortest contact between those is H–H at 2.08 Å. Between atoms other than H it is C–O at 3.18 Å.", "No moments survive from a start with parallel spins.", "The band gap is indirect, from the zone-boundary point k = (1, 0, 0) to Γ. The least direct gap lies at the zone-boundary point k = (1, 0, 0). Here k is in the reciprocal axes of the conventional cell."]}, "run_times": {"relaxation_and_ground_state": ["The learned potential PET-MAD, first guess at the structure, which DFT may not use (70 atoms): 35 s on 4 vCPUs (AMD EPYC).", "r²SCAN+rVV10 single point, 2 runs (70 atoms, 12 k-points, spin-polarised): 17 to 23 s each on 16 vCPUs (AMD EPYC).", "r²SCAN+rVV10 relaxation, 5 runs (70 atoms): from 17 s (12 k-points, 3 steps) to 49 s (12 k-points, 13 steps) on 16 vCPUs (AMD EPYC), summing to 2.2 min.", "r²SCAN+rVV10 single point with band energies, 2 runs (70 atoms, 12 k-points): 16 s (bands at 10 k-points) and 33 s (bands at 52 k-points) on 16 vCPUs (AMD EPYC).", "Together these used 62 vCPU-minutes."]}}